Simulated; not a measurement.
{"formula": "C12H32CuLi2O18", "space_group": "P1", "property": "electric field gradients and quadrupole couplings", "method": {"name": "r²SCAN+rVV10", "program": "dft", "known_error": "In our tests on 74 crystals, none a known magnet or with a U, 83 quadrupole couplings lay typically 10% from the measured ones, but small ones can be far off, and in four salts with nearly degenerate d orbitals Fe's Mössbauer splittings were mostly 1.6 to 3 times too large."}, "notes": ["The gradients are for atoms at rest. Vzz is the tensor's principal value of largest size. A coupling is the size of eQVzz/h, for the isotope's tabulated quadrupole moment Q (Stone, IAEA, INDC(NDS)-0833, 2021). A site's number counts its element's sites in the structure's order.", "The gradients are those of the magnetic state, whose order, uneven filling of the orbitals or slight distortion can give a site a gradient or an asymmetry that the structure's symmetry forbids. Where it makes a site's atoms differ, the largest is given. An NQR line leaves out the hyperfine field of that order, which would split it.", "Our tests had no ²H. Where water or a CH₃, NH₃ or NH₄ group turns, a measured coupling is an average, and can be far smaller.", "The remaining notes are on the crystal's structure and ground state.", "r²SCAN binds monovalent Cu in oxides too weakly against divalent Cu and the metal, by about 0.1 eV for each Cu atom in our test against measurement. So it makes Cu₂O unstable against CuO and Cu, though the real one is stable.", "Without a U, the gap in r²SCAN+rVV10 of a compound with moments on an open d shell can be several times too narrow.", "r²SCAN+rVV10 can choose the wrong magnetic order, or give one to a crystal that really has none."], "caution": "Some of these results are doubtful; see the notes after them.", "structure": {"cell": {"a": 7.592, "b": 8.759, "c": 9.479, "alpha": 66.64, "beta": 85.88, "gamma": 63.63}, "sites": [["Li", "1a", 0.0021, -0.0008, -0.0043], ["Li", "1a", 0.2893, 0.153, 0.2692], ["Cu", "1a", 0.6446, 0.075, 0.1354], ["H", "1a", 0.1354, 0.7291, 0.3239], ["H", "1a", 0.0842, 0.2616, 0.4504], ["H", "1a", 0.1653, 0.0741, 0.7646], ["H", "1a", 0.1574, 0.4436, 0.9263], ["H", "1a", 0.1439, 0.6624, 0.6637], ["H", "1a", 0.2217, 0.7618, 0.7642], ["H", "1a", 0.2875, 0.1517, 0.5517], ["H", "1a", 0.2623, 0.5803, 0.0695], ["H", "1a", 0.3445, 0.9214, 0.144], ["H", "1a", 0.3543, 0.8282, 0.0298], ["H", "1a", 0.377, 0.2054, 0.7702], ["H", "1a", 0.3966, 0.3766, 0.4547], ["H", "1a", 0.478, 0.3235, 0.3122], ["H", "1a", 0.5134, 0.0074, 0.7796], ["H", "1a", 0.517, 0.6937, 0.4181], ["H", "1a", 0.6064, 0.7225, 0.8918], ["H", "1a", 0.6505, 0.8276, 0.5441], ["H", "1a", 0.6405, 0.4554, 0.1156], ["H", "1a", 0.6618, 0.3094, 0.7326], ["H", "1a", 0.6551, 0.689, 0.1592], ["H", "1a", 0.6975, 0.423, 0.3749], ["H", "1a", 0.7136, 0.1423, 0.5186], ["H", "1a", 0.7908, 0.446, 0.8632], ["H", "1a", 0.8013, 0.8424, 0.9417], ["H", "1a", 0.8092, 0.8891, 0.7589], ["H", "1a", 0.8638, 0.4436, 0.6045], ["H", "1a", 0.8866, 0.9677, 0.5071], ["H", "1a", 0.9473, 0.5522, 0.6898], ["H", "1a", 0.9413, 0.328, 0.2267], ["H", "1a", 0.9518, 0.2262, 0.121], ["H", "1a", 0.993, 0.0639, 0.6917], ["H", "1a", 1.0335, 0.5761, 0.1936], ["C", "1a", 0.2559, 0.636, 0.7479], ["C", "1a", 0.2865, 0.4692, 0.8998], ["C", "1a", 0.3753, 0.4671, 0.0412], ["C", "1a", 0.5555, 0.5049, 0.0044], ["C", "1a", 0.5672, 0.3929, 0.7938], ["C", "1a", 0.6131, 0.7563, 0.3571], ["C", "1a", 0.6899, 0.3872, 0.9194], ["C", "1a", 0.7424, 0.7493, 0.4788], ["C", "1a", 0.7439, 0.6435, 0.2673], ["C", "1a", 0.9036, 0.5556, 0.5808], ["C", "1a", 0.9189, 0.6886, 0.2218], ["C", "1a", 1.0108, 0.6971, 0.3561], ["O", "1a", 0.0297, 0.2657, 0.1658], ["O", "1a", 0.0372, 0.0731, 0.7806], ["O", "1a", 0.07, 0.5297, 0.4927], ["O", "1a", 0.2165, 0.1613, 0.4642], ["O", "1a", 0.2654, 0.891, 0.0909], ["O", "1a", 0.3839, 0.115, 0.7314], ["O", "1a", 0.4334, 0.2935, 0.167], ["O", "1a", 0.4358, 0.317, 0.8661], ["O", "1a", 0.444, 0.5764, 0.6881], ["O", "1a", 0.4909, 0.6995, 0.9204], ["O", "1a", 0.4988, 0.9414, 0.2532], ["O", "1a", 0.5123, 0.3468, 0.4012], ["O", "1a", 0.762, 0.8254, 0.8521], ["O", "1a", 0.7977, 0.2028, 0.0253], ["O", "1a", 0.8138, 0.4465, 0.3531], ["O", "1a", 0.84, 0.0333, 0.5748], ["O", "1a", 0.864, 0.8384, 0.3975], ["O", "1a", 0.8536, 0.8617, 0.0954]], "relaxed_in": "r²SCAN+rVV10", "starting_structure": "a measured one from the Crystallography Open Database"}, "values": {"sites": {"Li1": {"Vzz_1e21_V_per_m2": 0.103, "asymmetry": 0.36, "isotope": "7Li", "quadrupole_coupling_size_MHz": 0.1, "highest_NQR_line_MHz": 0.051}, "Li2": {"Vzz_1e21_V_per_m2": 0.053, "asymmetry": 0.97, "isotope": "7Li", "quadrupole_coupling_size_MHz": 0.051, "highest_NQR_line_MHz": 0.029}, "Cu": {"Vzz_1e21_V_per_m2": -8.91, "asymmetry": 0.16, "Vzz_axis": "at 86° to its shortest bond (to O)", "isotope": "63Cu", "quadrupole_coupling_size_MHz": 47.4, "highest_NQR_line_MHz": 23.8}, "H1": {"Vzz_1e21_V_per_m2": 2.56, "asymmetry": 0.04, "isotope": "2H", "quadrupole_coupling_size_MHz": 0.177, "highest_NQR_line_MHz": 0.135}, "H2": {"Vzz_1e21_V_per_m2": 3.9, "asymmetry": 0.12, "isotope": "2H", "quadrupole_coupling_size_MHz": 0.269, "highest_NQR_line_MHz": 0.21}, "H3": {"Vzz_1e21_V_per_m2": 3.54, "asymmetry": 0.13, "isotope": "2H", "quadrupole_coupling_size_MHz": 0.244, "highest_NQR_line_MHz": 0.191}, "H4": {"Vzz_1e21_V_per_m2": 2.65, "asymmetry": 0.06, "isotope": "2H", "quadrupole_coupling_size_MHz": 0.183, "highest_NQR_line_MHz": 0.14}, "H5": {"Vzz_1e21_V_per_m2": 2.74, "asymmetry": 0.06, "isotope": "2H", "quadrupole_coupling_size_MHz": 0.189, "highest_NQR_line_MHz": 0.145}, "H6": {"Vzz_1e21_V_per_m2": 2.7, "asymmetry": 0.05, "isotope": "2H", "quadrupole_coupling_size_MHz": 0.187, "highest_NQR_line_MHz": 0.142}, "H7": {"Vzz_1e21_V_per_m2": 3.51, "asymmetry": 0.12, "isotope": "2H", "quadrupole_coupling_size_MHz": 0.242, "highest_NQR_line_MHz": 0.189}, "H8": {"Vzz_1e21_V_per_m2": 2.56, "asymmetry": 0.05, "isotope": "2H", "quadrupole_coupling_size_MHz": 0.177, "highest_NQR_line_MHz": 0.135}, "H9": {"Vzz_1e21_V_per_m2": 3.09, "asymmetry": 0.13, "isotope": "2H", "quadrupole_coupling_size_MHz": 0.213, "highest_NQR_line_MHz": 0.167}, "H10": {"Vzz_1e21_V_per_m2": 3.43, "asymmetry": 0.13, "isotope": "2H", "quadrupole_coupling_size_MHz": 0.237, "highest_NQR_line_MHz": 0.186}, "H11": {"Vzz_1e21_V_per_m2": 3.54, "asymmetry": 0.12, "isotope": "2H", "quadrupole_coupling_size_MHz": 0.245, "highest_NQR_line_MHz": 0.191}, "H12": {"Vzz_1e21_V_per_m2": 4.18, "asymmetry": 0.09, "isotope": "2H", "quadrupole_coupling_size_MHz": 0.289, "highest_NQR_line_MHz": 0.223}, "H13": {"Vzz_1e21_V_per_m2": 2.15, "asymmetry": 0.15, "isotope": "2H", "quadrupole_coupling_size_MHz": 0.148, "highest_NQR_line_MHz": 0.117}, "H14": {"Vzz_1e21_V_per_m2": 3.37, "asymmetry": 0.13, "isotope": "2H", "quadrupole_coupling_size_MHz": 0.233, "highest_NQR_line_MHz": 0.182}, "H15": {"Vzz_1e21_V_per_m2": 2.53, "asymmetry": 0.06, "isotope": "2H", "quadrupole_coupling_size_MHz": 0.175, "highest_NQR_line_MHz": 0.134}, "H16": {"Vzz_1e21_V_per_m2": 3.28, "asymmetry": 0.15, "isotope": "2H", "quadrupole_coupling_size_MHz": 0.226, "highest_NQR_line_MHz": 0.179}, "H17": {"Vzz_1e21_V_per_m2": 2.7, "asymmetry": 0.04, "isotope": "2H", "quadrupole_coupling_size_MHz": 0.187, "highest_NQR_line_MHz": 0.142}, "H18": {"Vzz_1e21_V_per_m2": 2.63, "asymmetry": 0.05, "isotope": "2H", "quadrupole_coupling_size_MHz": 0.182, "highest_NQR_line_MHz": 0.139}, "H19": {"Vzz_1e21_V_per_m2": 2.62, "asymmetry": 0.05, "isotope": "2H", "quadrupole_coupling_size_MHz": 0.181, "highest_NQR_line_MHz": 0.138}, "H20": {"Vzz_1e21_V_per_m2": 2.62, "asymmetry": 0.06, "isotope": "2H", "quadrupole_coupling_size_MHz": 0.181, "highest_NQR_line_MHz": 0.138}, "H21": {"Vzz_1e21_V_per_m2": 3.24, "asymmetry": 0.15, "isotope": "2H", "quadrupole_coupling_size_MHz": 0.224, "highest_NQR_line_MHz": 0.176}, "H22": {"Vzz_1e21_V_per_m2": 3.16, "asymmetry": 0.14, "isotope": "2H", "quadrupole_coupling_size_MHz": 0.218, "highest_NQR_line_MHz": 0.171}, "H23": {"Vzz_1e21_V_per_m2": 2.62, "asymmetry": 0.04, "isotope": "2H", "quadrupole_coupling_size_MHz": 0.181, "highest_NQR_line_MHz": 0.137}, "H24": {"Vzz_1e21_V_per_m2": 2.52, "asymmetry": 0.15, "isotope": "2H", "quadrupole_coupling_size_MHz": 0.174, "highest_NQR_line_MHz": 0.137}, "H25": {"Vzz_1e21_V_per_m2": 3.4, "asymmetry": 0.1, "isotope": "2H", "quadrupole_coupling_size_MHz": 0.235, "highest_NQR_line_MHz": 0.182}, "H26": {"Vzz_1e21_V_per_m2": 2.73, "asymmetry": 0.07, "isotope": "2H", "quadrupole_coupling_size_MHz": 0.189, "highest_NQR_line_MHz": 0.145}, "H27": {"Vzz_1e21_V_per_m2": 3.78, "asymmetry": 0.12, "isotope": "2H", "quadrupole_coupling_size_MHz": 0.261, "highest_NQR_line_MHz": 0.203}, "H28": {"Vzz_1e21_V_per_m2": 2.69, "asymmetry": 0.07, "isotope": "2H", "quadrupole_coupling_size_MHz": 0.186, "highest_NQR_line_MHz": 0.143}, "H29": {"Vzz_1e21_V_per_m2": 3.68, "asymmetry": 0.13, "isotope": "2H", "quadrupole_coupling_size_MHz": 0.254, "highest_NQR_line_MHz": 0.199}, "H30": {"Vzz_1e21_V_per_m2": 2.91, "asymmetry": 0.13, "isotope": "2H", "quadrupole_coupling_size_MHz": 0.201, "highest_NQR_line_MHz": 0.157}, "H31": {"Vzz_1e21_V_per_m2": 3.65, "asymmetry": 0.11, "isotope": "2H", "quadrupole_coupling_size_MHz": 0.252, "highest_NQR_line_MHz": 0.196}, "H32": {"Vzz_1e21_V_per_m2": 2.56, "asymmetry": 0.04, "isotope": "2H", "quadrupole_coupling_size_MHz": 0.177, "highest_NQR_line_MHz": 0.134}, "C1": {"Vzz_1e21_V_per_m2": 4.38, "asymmetry": 0.31}, "C2": {"Vzz_1e21_V_per_m2": 4.42, "asymmetry": 0.16}, "C3": {"Vzz_1e21_V_per_m2": 2.58, "asymmetry": 0.11}, "C4": {"Vzz_1e21_V_per_m2": 3.56, "asymmetry": 0.1}, "C5": {"Vzz_1e21_V_per_m2": 3.84, "asymmetry": 0.95}, "C6": {"Vzz_1e21_V_per_m2": 2.6, "asymmetry": 0.27}, "C7": {"Vzz_1e21_V_per_m2": 2.53, "asymmetry": 0.11}, "C8": {"Vzz_1e21_V_per_m2": 4.34, "asymmetry": 0.15}, "C9": {"Vzz_1e21_V_per_m2": 3.96, "asymmetry": 0.06}, "C10": {"Vzz_1e21_V_per_m2": 4.32, "asymmetry": 0.24}, "C11": {"Vzz_1e21_V_per_m2": 2.48, "asymmetry": 0.2}, "C12": {"Vzz_1e21_V_per_m2": -4.07, "asymmetry": 0.97}, "O1": {"Vzz_1e21_V_per_m2": -13.0, "asymmetry": 0.85, "isotope": "17O", "quadrupole_coupling_size_MHz": 8.03, "highest_NQR_line_MHz": 2.18}, "O2": {"Vzz_1e21_V_per_m2": -13.5, "asymmetry": 0.86, "isotope": "17O", "quadrupole_coupling_size_MHz": 8.35, "highest_NQR_line_MHz": 2.26}, "O3": {"Vzz_1e21_V_per_m2": -19.5, "asymmetry": 0.86, "isotope": "17O", "quadrupole_coupling_size_MHz": 12.1, "highest_NQR_line_MHz": 3.26}, "O4": {"Vzz_1e21_V_per_m2": -13.9, "asymmetry": 0.83, "isotope": "17O", "quadrupole_coupling_size_MHz": 8.62, "highest_NQR_line_MHz": 2.35}, "O5": {"Vzz_1e21_V_per_m2": -13.0, "asymmetry": 0.83, "isotope": "17O", "quadrupole_coupling_size_MHz": 8.04, "highest_NQR_line_MHz": 2.19}, "O6": {"Vzz_1e21_V_per_m2": -13.2, "asymmetry": 0.77, "isotope": "17O", "quadrupole_coupling_size_MHz": 8.18, "highest_NQR_line_MHz": 2.25}, "O7": {"Vzz_1e21_V_per_m2": 15.3, "asymmetry": 0.51, "isotope": "17O", "quadrupole_coupling_size_MHz": 9.47, "highest_NQR_line_MHz": 2.72}, "O8": {"Vzz_1e21_V_per_m2": -17.3, "asymmetry": 0.77, "isotope": "17O", "quadrupole_coupling_size_MHz": 10.7, "highest_NQR_line_MHz": 2.94}, "O9": {"Vzz_1e21_V_per_m2": -19.6, "asymmetry": 0.88, "isotope": "17O", "quadrupole_coupling_size_MHz": 12.1, "highest_NQR_line_MHz": 3.28}, "O10": {"Vzz_1e21_V_per_m2": -15.6, "asymmetry": 0.98, "isotope": "17O", "quadrupole_coupling_size_MHz": 9.67, "highest_NQR_line_MHz": 2.57}, "O11": {"Vzz_1e21_V_per_m2": 15.4, "asymmetry": 0.49, "isotope": "17O", "quadrupole_coupling_size_MHz": 9.56, "highest_NQR_line_MHz": 2.75}, "O12": {"Vzz_1e21_V_per_m2": -12.8, "asymmetry": 0.92, "isotope": "17O", "quadrupole_coupling_size_MHz": 7.91, "highest_NQR_line_MHz": 2.12}, "O13": {"Vzz_1e21_V_per_m2": -11.7, "asymmetry": 0.89, "isotope": "17O", "quadrupole_coupling_size_MHz": 7.27, "highest_NQR_line_MHz": 1.96}, "O14": {"Vzz_1e21_V_per_m2": 15.4, "asymmetry": 0.53, "isotope": "17O", "quadrupole_coupling_size_MHz": 9.52, "highest_NQR_line_MHz": 2.72}, "O15": {"Vzz_1e21_V_per_m2": -15.7, "asymmetry": 0.92, "isotope": "17O", "quadrupole_coupling_size_MHz": 9.69, "highest_NQR_line_MHz": 2.59}, "O16": {"Vzz_1e21_V_per_m2": -13.2, "asymmetry": 0.8, "isotope": "17O", "quadrupole_coupling_size_MHz": 8.18, "highest_NQR_line_MHz": 2.24}, "O17": {"Vzz_1e21_V_per_m2": -17.5, "asymmetry": 0.77, "isotope": "17O", "quadrupole_coupling_size_MHz": 10.8, "highest_NQR_line_MHz": 2.97}, "O18": {"Vzz_1e21_V_per_m2": 15.4, "asymmetry": 0.52, "isotope": "17O", "quadrupole_coupling_size_MHz": 9.54, "highest_NQR_line_MHz": 2.73}}}, "ground_state": {"method": "r²SCAN+rVV10", "program": "dft", "energy_above_hull_meV_per_atom": 178, "magnetic_order": "ferromagnetic", "kind_of_order_is_decided_in_this_method": false}, "notes_on_the_results": {"notes": ["By Löwdin's projections, Cu's d orbitals hold 9.32 electrons, and dxy + dx²−y² − (dxz + dyz)/2 − dz² is −0.58, with z along the axis of Vzz. These counts move charge from anions to cations, so they compare only between sites with like neighbours, and to about 0.03 electron. A positive imbalance makes Vzz more positive, but uneven p orbitals, which aren't counted, often outweigh it.", "Where the asymmetry is near 1, Vzz's sign and axis say little.", "The remaining notes are on the crystal's structure and ground state.", "Its volume ends 7% smaller than in the measured structure from which it began. The calculation leaves out thermal and zero-point expansion.", "The magnetic order is undecided, since the lowest states are too close to rank with confidence. The spins lie 7.6 Å or more apart and hardly couple, so they would be paramagnetic at all but the lowest temperatures.", "The gap depends on the order: in r²SCAN+rVV10 and on the same k-points, another state, with opposed spins and no net moment, has a gap that is 0.07 eV wider."]}, "run_times": {"this_property": ["r²SCAN+rVV10 single point with electric field gradients (65 atoms, 80 k-points, spin-polarised): 2.3 min on 16 vCPUs (AMD EPYC).", "r²SCAN+rVV10 single point (65 atoms, 80 k-points, spin-polarised): 2.9 min on 16 vCPUs (AMD EPYC).", "Together these used 83 vCPU-minutes."]}}